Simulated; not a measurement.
{"molecule": "TeMe(NHtBu)", "what": "The cross section and rate for the ionisation of (tert-butylamido)(methyl)tellurium by electrons, with its polarisability, in the gas", "formula": "C5H13NTe", "ligands": {"Me": "methyl", "NHtBu": "tert-butylamido"}, "about": "Each species is calculated as one molecule in vacuum, in its lowest form found. Molecules are chosen to fill series, and some have never been made.", "series": ["The ions of MMe(NHtBu), in the gas", "The ions of Te(NHtBu)X, in the gas", "The ions of TeMeX, in the gas"], "method": {"structure": "The lowest form found of the neutral, a singlet, from starts that the learned potential OrbMol-v2 proposed. It was relaxed in ωB97X-D3(BJ), in PySCF.", "cross_section": "The binary-encounter-Bethe (BEB) model of Kim and Rudd (Phys. Rev. A 50, 3954), a formula with no fitted constant, on the binding and kinetic energies of Hartree–Fock orbitals from PySCF 2.15.1. Those are in def2-TZVP. The level with the largest share (93%) of the orbital that ωB97X-D3(BJ)'s ion lacks is moved to ωB97M-V's vertical ionisation energy, as is any that lies above that, and the others keep Hartree–Fock's energies, which are often too deep. The rates depend strongly on those levels, so they're rougher than the peak. It's the total over all the ions that a collision gives, but leaves out excitation followed by autoionisation. Orbitals of like energies are listed together. Atoms beyond Ne have that basis uncontracted, and SBKJC core potentials, after Huo and Kim (Chem. Phys. Lett. 319, 576). Ionisation from those cores is left out.", "on_G₀W₀'s_levels": "The same sum, on ωB97X-D3(BJ)'s orbitals in that basis, with their binding energies from PySCF's G₀W₀ (density-fitted, by analytic continuation), and with no level moved. Each estimates a band of the photoelectron spectrum, without spin–orbit coupling, though beyond about 20 eV a real band often breaks up into satellites. Levels that DFT puts deeper than 40 eV only keep DFT's energies, and are marked so. A level's make-up is Löwdin's, in the free atoms' orbitals.", "dipole_and_polarisability": "ωB97M-V without its VV10 term, in PySCF, with all electrons in x2c-TZVPPall and diffuse functions. The polarisability is the electronic part alone, from the dipole in small static fields."}, "checks_against_measurements": ["On 13 measured peak cross sections of main-group molecules (etchants, CO2 and halides of Si, Ga, Ge and Sn), BEB on Hartree–Fock's levels is off by a mean of 1.54 Å² (20.6%), and it misses the limits that were set beforehand (20% in values, 50% in their differences, and 85% of those with the right sign). Its mean signed error is -9.8%, and its largest is 3.71 Å². Its differences between related molecules are 38% off, and 10 of the 11 that are clearly not zero have the right sign. On those 13, BEB on G₀W₀'s levels is off by 22.7%, and misses the limits too. On 7 more (alcohols, oxides of nitrogen and C2H2), which are too few to judge, the two are off by 12.5% and 20.6%, or 16.1% and 19.5% with a rough value for SiMe4.", "The rates, and the cross sections away from the peak, aren't checked.", "On 240 measured photoelectron bands up to 20 eV, of 50 small closed-shell molecules with no metal (matched in order), G₀W₀ is off by a mean of 0.24 eV (1.6%) and at most 1.0 eV, which passes the limit of 3% that was set beforehand. On 58 measured first bands of closed shells, many with heavy atoms, G₀W₀ is off by a mean of 0.15 eV (1.3%) and at most 0.5 eV, which passes the limit of 3% that was set beforehand. Radicals' aren't checked.", "On 16 measured polarisabilities (of hydrides, halides, three metallocenes and OsO4), ωB97M-V is off by a mean of 0.31 Å³ (3.6%), which passes the limit of 6% that was set beforehand, as do its trends. It had no case like this one, so this counts as unchecked."], "vertical_ionisation_energy_eV": {"ωB97M-V": 7.72, "PBE0-D3(BJ)": 7.62, "r²SCAN-D4": 7.55, "B2GP-PLYP-D3(BJ)": 7.66, "CCSD(T)": 7.74}, "Hartree–Fock_orbitals_[binding_eV,kinetic_eV,electrons]": [[7.8, 14.2, 2, "moved to the ionisation energy"], [9.6, 35.2, 2], [11.8, 28.5, 2], [12.1, 35.8, 2], [13.2, 33.3, 4], [13.9, 28.4, 2], [14.1, 31.4, 2], [14.9, 27.4, 4], [15.5, 25.3, 4], [16.4, 26.4, 4], [17.4, 29.1, 2], [19.9, 30.1, 2], [21.1, 26.9, 2], [25.4, 34.6, 4], [26.0, 30.9, 2], [28.0, 38.7, 2], [32.2, 42.5, 2], [305.5, 435.9, 10], [423.1, 602.0, 2]], "BEB_cross_section_Å²": {"8 eV": 0.107, "10 eV": 0.945, "12 eV": 1.92, "15 eV": 3.94, "20 eV": 8.49, "30 eV": 15.0, "50 eV": 20.1, "70 eV": 20.9, "100 eV": 20.0, "200 eV": 15.5, "500 eV": 8.96, "1000 eV": 5.39}, "its_peak": {"eV": 69, "Å²": 20.9}, "BEB_rate_coefficient_for_Maxwellian_electrons_m³_per_s": {"kT = 2 eV": {"value": 1.1e-15, "with_the_methods'_highest_and_lowest_ionisation_energies": [1.1e-15, 1.2e-15]}, "kT = 3 eV": {"value": 6.5e-15, "with_the_methods'_highest_and_lowest_ionisation_energies": [6.4e-15, 6.8e-15]}, "kT = 5 eV": {"value": 3.4e-14, "with_the_methods'_highest_and_lowest_ionisation_energies": [3.4e-14, 3.5e-14]}, "kT = 10 eV": {"value": 1.6e-13, "with_the_methods'_highest_and_lowest_ionisation_energies": [1.6e-13, 1.6e-13]}}, "on_G₀W₀'s_levels": {"G₀W₀_levels_[binding_eV,kinetic_eV,electrons,make-up]": [[7.7, 15.1, 2, "92% Te 5p"], [8.7, 39.8, 2, "59% N 2p"], [11.1, 29.6, 2, "35% C 2p, 29% Te 5p"], [11.3, 33.2, 2, "58% C 2p"], [12.1, 34.1, 2, "60% C 2p, 25% H 1s"], [12.4, 33.5, 2, "49% C 2p, 25% H 1s"], [13.1, 29.0, 2, "56% C 2p, 42% H 1s"], [13.2, 32.3, 2, "47% C 2p, 35% H 1s"], [14.0, 27.9, 4, "55% C 2p, 33% H 1s"], [14.4, 25.6, 4, "57% C 2p, 34% H 1s"], [15.2, 27.0, 4, "61% C 2p, 23% H 1s"], [16.0, 29.5, 2, "53% C 2p, 22% H 1s"], [18.0, 34.9, 2, "25% H 1s, 23% C 2p"], [18.8, 24.9, 2, "39% Te 5s"], [22.3, 35.4, 4, "47% C 2s, 32% H 1s"], [22.7, 31.3, 2, "45% C 2s, 32% H 1s"], [24.2, 38.1, 2, "37% C 2s, 20% H 1s"], [27.4, 42.7, 2, "37% N 2s, 30% C 2s"], [279.6, 435.5, 10, "99% C 1s", "DFT's"], [391.9, 601.4, 2, "100% N 1s", "DFT's"]], "BEB_cross_section_Å²": {"8 eV": 0.12, "10 eV": 1.09, "12 eV": 2.24, "15 eV": 4.89, "20 eV": 10.2, "30 eV": 17.5, "50 eV": 22.8, "70 eV": 23.5, "100 eV": 22.4, "200 eV": 17.2, "500 eV": 9.84, "1000 eV": 5.9}, "its_peak": {"eV": 66, "Å²": 23.5}, "BEB_rate_coefficient_for_Maxwellian_electrons_m³_per_s": {"kT = 2 eV": 1.3e-15, "kT = 3 eV": 7.7e-15, "kT = 5 eV": 4.1e-14, "kT = 10 eV": 1.8e-13}, "agreement": "Its first level, at 7.68 eV, is 1% below ωB97M-V's vertical ionisation energy without its spin–orbit shift. Its peak is 13% above that on Hartree–Fock's levels, and its rate at kT = 3 eV is 19% above theirs."}, "in_ωB97M-V": {"dipole_moment_D": 0.65, "mean_polarisability_Å³": 17.0}, "atoms_in_ωB97X-D3(BJ)_Å": "Te 0.000 0.000 0.000; C -0.313 -2.041 0.467; H -1.217 -2.377 -0.061; H -0.457 -2.145 1.550; H 0.548 -2.636 0.138; C 3.312 -0.904 0.014; C 2.920 0.371 0.764; C 3.062 1.592 -0.156; C 3.819 0.543 1.996; N 1.543 0.211 1.277; H 4.349 -0.837 -0.350; H 2.656 -1.061 -0.858; H 3.226 -1.779 0.677; H 4.100 1.714 -0.505; H 2.417 1.485 -1.043; H 2.769 2.513 0.376; H 3.539 1.448 2.561; H 4.874 0.645 1.699; H 3.723 -0.325 2.666; H 1.325 0.938 1.946", "run_times": ["ωB97X-D3(BJ) relaxations of a neutral species, with its vibrations, and its single points in four functionals and with spin–orbit coupling, and its ions at that structure, its Hartree–Fock orbitals and its dipole in small fields, in PySCF (20 atoms): 717 s on 8 vCPUs (Intel Xeon).", "ωB97X-D3(BJ) single points of a neutral and its cation, with the neutral's Hartree–Fock orbitals and G0W0 levels, in PySCF (20 atoms): 113 s on 8 vCPUs (AMD EPYC)."]}